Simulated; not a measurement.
{"formula": "Ti7TaC8", "space_group": "Fm-3m", "property": "phonon-limited electrical resistivity", "method": {"name": "Harmonic phonons and their coupling to the electrons by linear response in PBEsol, with spin–orbit coupling, and then the Boltzmann equation, whose result our own script scales to the converged plasma energy", "program": "dft", "known_error": "In our tests on 16 heavy metals it gave 0.6 to 1.3 times the measured resistivities, and typically 0.85 times."}, "notes": ["The resistivity is the ordered model's. Scattering by disorder is left out, and can far outweigh the phonons', so the disordered alloy's may be many times higher.", "The mesh of phonons stands for a supercell 12 Å wide. The electrons' smearing of 0.4 eV, with which the phonons were calculated, can hide a weak charge-density wave.", "The wire is a square one along an edge of the cubic cell, whose walls scatter every electron diffusely. Wires in other directions may differ: in our two tests on cubic metals, they gave up to 7% more in NiAl, and about twice as much in ReO₃.", "In our tests on 19 superconductors, which were without spin–orbit coupling, λ in PBEsol missed the value inferred from experiment by a factor of 1.4 on average.", "It's in PBEsol since the DFT code's linear response in r²SCAN doesn't take spin–orbit coupling."], "caution": "Some of these results are doubtful; see the notes after them.", "values": {"resistivity_300K_microohm_cm": 14, "resistivity_rise_300K_percent_per_K": 0.54, "resistivity_77K_microohm_cm": 0.67, "resistivity_of_8nm_wire_along_best_of_three_axes_300K_microohm_cm": 25, "current_weighted_mean_free_path_300K_nm": 13, "drude_lifetime_300K_fs": 19, "electronic_thermal_conductivity_by_wiedemann_franz_300K_W_per_m_K": 52, "plasma_energy_eV": 4.3, "root_mean_square_fermi_speed_1e6_m_per_s": 0.61, "states_of_both_spins_at_fermi_level_per_eV_per_atom": 0.19, "electron_phonon_coupling_lambda": 0.29, "transport_electron_phonon_coupling": 0.33, "phonon_energy_below_which_half_of_the_transport_coupling_lies_meV": 66, "phonon_energy_below_which_half_of_the_resistivity_at_77K_lies_meV": 20}, "structure": {"cell": {"a": 8.693}, "sites": [["Ti", "4a", 0, 0, 0], ["Ti", "24d", 0, 0.25, 0.25], ["Ta", "4b", 0.5, 0.5, 0.5], ["C", "8c", 0.25, 0.25, 0.25], ["C", "24e", 0.2489, 0, 0]], "relaxed_in": "r²SCAN", "starting_structure": "an ordered model of a disordered alloy, made by putting other elements into a structure from the Materials Project or the Crystallography Open Database and relaxing it with the learned potential PET-OMat"}, "ground_state": {"method": "r²SCAN", "program": "dft", "energy_above_hull_meV_per_atom": 0, "magnetic_order": "none"}, "notes_on_the_results": {"notes": ["The values aren't for the structure given, but for the one to which it relaxes again in PBEsol without spin–orbit coupling, where its volume is 2.2% smaller.", "In μΩ cm, the resistivity is 1207 times the transport coupling, λ_tr, over the square of the plasma energy in eV, times 0.70 for how fully 300 K excites the phonons, and times 0.93 for the rest: the current favours the states that scatter least, and the bands change within kT of the Fermi level. The rise with temperature and the value at 77 K are by Ziman's formula, which at 77 K lay 10 to 80% above the full Boltzmann equation in our tests.", "The mean free path isn't scaled to the converged plasma energy, and its convergence with the mesh for the Fermi surface wasn't checked. With an eighth of the points on the mesh for the Fermi surface, the resistivity comes out 9% lower, and the wire's differs by 19%. That is usually mostly the coarser mesh's own error, and no error bar. The full mesh's density of states is within 3% of the converged one. The phonons' own mesh wasn't refined."]}, "run_times": {"this_property": ["PBEsol single point, 2 runs (16 atoms): 5 s (4×4×4 k-mesh) and 7 s (8×8×8 k-mesh) on 4 vCPUs (AMD EPYC).", "PBEsol relaxation (16 atoms, 6×6×6 k-mesh, 6 steps): 10 s on 4 vCPUs (AMD EPYC).", "PBEsol+SOC DFPT electron–phonon coupling with its ground state, Boltzmann resistivity and Eliashberg equations (16 atoms, 6×6×6 k-mesh, 2×2×2 q-mesh, 14×14×14 fine k- and q-mesh): 4.6 h on 60 vCPUs (Intel Xeon).", "Together these used 277 vCPU-hours."]}}